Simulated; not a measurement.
{"property": "core-level binding energies and their shifts (XPS)", "surface": "bare Co(0001)", "species": "What this step leaves on the surface.", "step": "Dissociative adsorption, on bare Co(0001): MoO₂Cl₂ dissociates at its bond to Cl", "equation": "MoO₂Cl₂ → MoO₂Cl* + Cl*", "notation": "A star marks what is bound to the surface.", "molecules": ["MoO₂Cl₂, dichlorodioxomolybdenum"], "structure_from": "r²SCAN+rVV10 in our DFT code relaxed it, after a search with a learned potential. In that functional the step's energy is -3.23 eV, where a negative one is downhill. That doesn't show that the step occurs, and the product may have lower forms.", "series": ["Core levels after a step on several surfaces: MoO₂Cl₂ dissociates at its bond to Cl, changing the surface", "Core levels after a step on bare Co(0001): a precursor of Mo dissociates at its bond to Cl, changing the rest of the precursor", "Core levels after a step on bare Co(0001): MoO₂Cl₂ dissociates at its bond to L, changing which ligand L reacts", "Core levels after a step on bare Co(0001): MoO₂Cl₂ loses one Cl after another, the first as it arrives from the gas, changing the number of ligands already lost"], "slab": "The slab was cut from the bulk crystal, with 4 atomic layers. The lowest 2 are held at the bulk's places. Here its cell has 64 Co, Mo, 2 O and 2 Cl in all, on 0.84 nm², which makes 1.19 of the added species per nm².", "definition": "A binding energy is the energy that takes one electron out of that atom's core shell, with the other electrons relaxed and the nuclei held, as in the main line of an X-ray photoelectron spectrum (XPS). It counts from the Fermi level. For a shift from a gas, the clean face's work function is added. A shift is this line less the other, so that a positive one is a higher binding energy. Its initial-state part is the change in the depth of the shell's Kohn–Sham level without a hole, and its final-state part is the rest, which is negative where the hole is better screened. Satellites, multiplets and vibrations are left out.", "method": "Plane-wave PAW DFT in VASP 6.6.1, in r²SCAN, RPBE and PBEsol, all on that one structure, with a cutoff of 450 eV, real-space projectors, Gaussian smearing of 0.15 eV, a shifted 3×3 mesh, and the Coulomb kernel cut off across the vacuum. The PAW files are Co, Mo_sv, O and Cl_GW. Each energy is the difference of two self-consistent total energies, with and without the hole (ΔSCF). The hole is spherical and has no spin, and the rest of the core is frozen. The runs are spin-polarised, with a free moment. The electron goes to the Fermi level. Our own classical correction, for a charge and its mirror image with the calculated dipole, takes out the repulsion of the hole's periodic images. Charges are Bader's, from critic2, and count the hole's own. They're only a rough guide to a shift, since a hole makes its atom's basin swell, and the border between two atoms of one element moves easily. So a species' gain of Bader electrons overstates what the hole draws from the slab, most of all where its atom is bonded to the surface. A bond here is a distance within about 0.4 Å of the sum of two covalent radii.", "scale": "The calculation gives only differences, so each functional is made to match one measured line of each element, which no shift depends on: Mo 3d5/2 at 227.9 eV from the Fermi level in molybdenum (as given by the X-Ray Data Booklet); Cl 2p3/2 at 207.39 eV in HCl gas (as given by Beach, 1985); O 1s at 539.9 eV in H2O gas (as given by Ozaki et al., 2016); Co 2p3/2 at 778.06 eV from the Fermi level in CoTe₂ (as given by Shelke et al., 2025).", "known_errors": "Our lab check was on faces of metals, clean and with atoms or small molecules. r²SCAN missed 19 measured shifts of the substrate's own top atoms by 0.07 eV on average, or 20% of their mean size (RPBE by 0.06 eV and PBEsol by 0.06 eV), and by 0.1 at most, and had the right sign in 15 of the 15 of 0.2 eV or more. It missed 34 binding energies by 0.20 eV on average, or 0.05% (RPBE by 0.26 eV and PBEsol by 0.27 eV), and by 0.7 at most. In a change of those from one species or surface to another it missed by 0.29 eV, or 23% of the changes' mean size. That met our own marks. It had no case like this one, with such a species on this sort of substrate, so these values' errors may be larger. A transition metal's own line in a compound is less sure: r²SCAN missed 6 measured shifts of Ti, Cr, Fe and Co between gases by 0.45 eV on average, or 18% (HSE06 by 0.30 eV). The scale of Mo and Co is set in a metallic crystal, and carries over to other materials less well. On such scales r²SCAN's binding energies of gases were off from measurements by -0.1 to +0.1 eV for Sn, -1.2 to -0.3 eV for Ti, -1.1 to -0.3 eV for Cr, +0.3 to +0.4 eV for Fe and +0.2 to +0.9 eV for Co (at most 0.3%), and no other element was tested. A distance between such a line and another element's has that error too, and shifts between like compounds should be surer. On the molecules by which we chose the PAW files, r²SCAN's shifts differed on average from those of all-electron PySCF, whose whole core relaxes, by 0.17 eV for Mo (3%; 4 molecules; 0.04 eV in the final-state part alone), 0.09 eV for Cl (3%; 7 molecules; 0.03 eV in the final-state part alone), 0.03 eV for O (2%; 8 molecules; 0.05 eV in the final-state part alone) and 0.04 eV for Co (5%; 2 molecules; 0.17 eV in the final-state part alone). In tests on Al, Cu or Ru, a line moved by 0.02 eV on average and 0.07 at most with the holes twice as far apart, at the same coverage (6 holes, in PBEsol); by 0.01 eV on average and 0.02 at most with a finer k-mesh (6 holes, in PBEsol); by 0.04 eV on average and 0.14 at most with a cutoff of 600 eV and exact projectors (6 holes, in r²SCAN). At the top of a tall species the holes' distance moved one by 0.11 eV. No thicker slab of a metal was tested. No shift of a surface species from a free molecule was checked against measurements, and such a one also has the error of the face's vacuum level. The lines are for this coverage, and include the field of the species in the other cells. In three PBEsol tests outside metals, a quarter of the coverage moved a line by 0.14 to 0.37 eV, or 14 to 27% of the species' change to the vacuum level. A line also depends on its structure: bonds 0.02 Å shorter moved one molecule's Hf 4f by 0.22 eV.", "substrate": {"about": "Its own lines are of a hole in a supercell of 36 atoms of the bulk crystal, at the slab's calculated lattice. The scales' crystals have lattices of their own, so even a pure metal's line can differ a little from the one that sets its scale.", "binding_energy_eV": {"Co 2p3/2": {"r²SCAN": 778.42, "RPBE": 778.29, "PBEsol": 778.35}}, "clean_face's_work_function_eV": {"r²SCAN": 5.01, "RPBE": 4.78, "PBEsol": 5.1}, "work_function_with_the_species_in_r²SCAN_eV": 5.29}, "lines": [{"line": "Mo 3d5/2", "atom": "Mo1", "which_is": "Mo in ClMoO2, bonded to 2 O and Cl, and to Co of the surface", "atoms_like_it_with_itself": 1, "bond_lengths_ang": {"O": [1.75, 1.84], "Cl": [2.27], "surface Co": [2.27]}, "height_over_the_clean_face's_outermost_heavy_atom_ang": 2.0, "binding_energy_eV": {"r²SCAN": 229.28, "RPBE": 229.24, "PBEsol": 229.23}, "shifts": [{"from": "free MoO2Cl2's Mo bonded to 2 O and 2 Cl", "eV": {"r²SCAN": -5.32, "RPBE": -5.13, "PBEsol": -4.81}, "initial-state_part_in_r²SCAN_eV": -1.3, "final-state_part_in_r²SCAN_eV": -4.02}], "in_r²SCAN": {"bader_charge_without_and_with_the_hole_e": [1.78, 1.33], "species'_gain_of_bader_electrons_with_the_hole": 1.23, "moment_without_and_with_the_hole_muB": [-0.3, 0.57], "correction_for_the_hole's_images_already_included_eV": 0.0}}, {"line": "Cl 2p3/2", "atom": "Cl2", "which_is": "Cl, bonded to 3 Co of the surface", "atoms_like_it_with_itself": 1, "bond_lengths_ang": {"surface Co": [2.33, 2.34, 2.35]}, "height_over_the_clean_face's_outermost_heavy_atom_ang": 1.9, "binding_energy_eV": {"r²SCAN": 198.61, "RPBE": 198.68, "PBEsol": 198.7}, "shifts": [{"from": "free MoO2Cl2's Cl bonded to Mo", "eV": {"r²SCAN": -2.92, "RPBE": -2.96, "PBEsol": -2.77}, "initial-state_part_in_r²SCAN_eV": -0.07, "final-state_part_in_r²SCAN_eV": -2.85}], "in_r²SCAN": {"bader_charge_without_and_with_the_hole_e": [-0.54, -0.04], "species'_gain_of_bader_electrons_with_the_hole": 0.57, "correction_for_the_hole's_images_already_included_eV": -0.01}}, {"line": "O 1s", "atom": "O3", "which_is": "O in ClMoO2, bonded to Mo, and to 2 Co of the surface", "atoms_like_it_with_itself": 1, "bond_lengths_ang": {"Mo": [1.84], "surface Co": [2.05, 2.1]}, "height_over_the_clean_face's_outermost_heavy_atom_ang": 1.7, "binding_energy_eV": {"r²SCAN": 530.32, "RPBE": 530.44, "PBEsol": 530.64}, "shifts": [{"from": "free MoO2Cl2's O bonded to Mo", "eV": {"r²SCAN": -3.06, "RPBE": -3.03, "PBEsol": -2.72}, "initial-state_part_in_r²SCAN_eV": -0.05, "final-state_part_in_r²SCAN_eV": -3.01}], "in_r²SCAN": {"bader_charge_without_and_with_the_hole_e": [-1.02, -0.72], "species'_gain_of_bader_electrons_with_the_hole": 0.82, "correction_for_the_hole's_images_already_included_eV": 0.0}}, {"line": "O 1s", "atom": "O4", "which_is": "O in ClMoO2, bonded to Mo, and to Co of the surface", "atoms_like_it_with_itself": 1, "bond_lengths_ang": {"Mo": [1.75], "surface Co": [2.02]}, "height_over_the_clean_face's_outermost_heavy_atom_ang": 2.2, "binding_energy_eV": {"r²SCAN": 530.02, "RPBE": 530.06, "PBEsol": 530.23}, "shifts": [{"from": "free MoO2Cl2's O bonded to Mo", "eV": {"r²SCAN": -3.36, "RPBE": -3.4, "PBEsol": -3.13}, "initial-state_part_in_r²SCAN_eV": -0.35, "final-state_part_in_r²SCAN_eV": -3.01}], "in_r²SCAN": {"bader_charge_without_and_with_the_hole_e": [-0.91, -0.65], "species'_gain_of_bader_electrons_with_the_hole": 0.85, "correction_for_the_hole's_images_already_included_eV": -0.01}}, {"line": "Cl 2p3/2", "atom": "Cl5", "which_is": "Cl in ClMoO2, bonded to Mo", "atoms_like_it_with_itself": 1, "bond_lengths_ang": {"Mo": [2.27]}, "height_over_the_clean_face's_outermost_heavy_atom_ang": 3.5, "binding_energy_eV": {"r²SCAN": 198.4, "RPBE": 198.52, "PBEsol": 198.52}, "shifts": [{"from": "free MoO2Cl2's Cl bonded to Mo", "eV": {"r²SCAN": -3.13, "RPBE": -3.12, "PBEsol": -2.95}, "initial-state_part_in_r²SCAN_eV": -0.67, "final-state_part_in_r²SCAN_eV": -2.46}], "in_r²SCAN": {"bader_charge_without_and_with_the_hole_e": [-0.53, 0.02], "species'_gain_of_bader_electrons_with_the_hole": 0.79, "correction_for_the_hole's_images_already_included_eV": -0.08}}, {"line": "Co 2p3/2", "atom": "Co6", "which_is": "surface Co bonded to 9 Co, and to Cl of the species", "atoms_like_it_with_itself": 3, "bond_lengths_ang": {"Co": "2.41 to 2.52", "species Cl": [2.33]}, "height_over_the_clean_face's_outermost_heavy_atom_ang": 0.1, "doubt": "The atom has a moment, so its measured line is split by the hole's spin, and this is only about the mean of those parts.", "binding_energy_eV": {"r²SCAN": 778.26, "RPBE": 778.08, "PBEsol": 778.13}, "shifts": [{"from": "the substrate's own line", "eV": {"r²SCAN": -0.15, "RPBE": -0.21, "PBEsol": -0.22}, "initial-state_part_in_r²SCAN_eV": -0.18, "final-state_part_in_r²SCAN_eV": 0.03}], "in_r²SCAN": {"bader_charge_without_and_with_the_hole_e": [0.13, 0.0], "moment_without_and_with_the_hole_muB": [1.86, 0.53], "range_of_the_like_atoms'_initial-state_shifts_from_this_one_eV": [-0.01, 0.06], "correction_for_the_hole's_images_already_included_eV": 0.0}}, {"line": "Co 2p3/2", "atom": "Co7", "which_is": "surface Co bonded to 9 Co, and to O of the species", "atoms_like_it_with_itself": 3, "bond_lengths_ang": {"Co": "2.45 to 2.51", "species O": [2.1]}, "height_over_the_clean_face's_outermost_heavy_atom_ang": 0.1, "doubt": "The atom has a moment, so its measured line is split by the hole's spin, and this is only about the mean of those parts.", "binding_energy_eV": {"r²SCAN": 778.32, "RPBE": 778.11, "PBEsol": 778.17}, "shifts": [{"from": "the substrate's own line", "eV": {"r²SCAN": -0.09, "RPBE": -0.18, "PBEsol": -0.18}, "initial-state_part_in_r²SCAN_eV": -0.12, "final-state_part_in_r²SCAN_eV": 0.03}], "in_r²SCAN": {"bader_charge_without_and_with_the_hole_e": [0.16, 0.04], "moment_without_and_with_the_hole_muB": [1.88, 0.53], "range_of_the_like_atoms'_initial-state_shifts_from_this_one_eV": [-0.05, 0.07], "correction_for_the_hole's_images_already_included_eV": 0.0}}, {"line": "Co 2p3/2", "atom": "Co8", "which_is": "surface Co bonded to 9 Co, and to Mo of the species", "atoms_like_it_with_itself": 1, "bond_lengths_ang": {"Co": "2.35 to 2.61", "species Mo": [2.27]}, "height_over_the_clean_face's_outermost_heavy_atom_ang": -0.1, "doubt": "The atom has a moment, so its measured line is split by the hole's spin, and this is only about the mean of those parts.", "binding_energy_eV": {"r²SCAN": 778.58, "RPBE": 778.47, "PBEsol": 778.5}, "shifts": [{"from": "the substrate's own line", "eV": {"r²SCAN": 0.17, "RPBE": 0.18, "PBEsol": 0.15}, "initial-state_part_in_r²SCAN_eV": 0.0, "final-state_part_in_r²SCAN_eV": 0.17}], "in_r²SCAN": {"bader_charge_without_and_with_the_hole_e": [-0.27, -0.32], "moment_without_and_with_the_hole_muB": [1.42, 0.29], "correction_for_the_hole's_images_already_included_eV": 0.0}}], "agreement_of_the_functionals": {"shifts_whose_sign_they_agree_on": 7, "shifts_whose_sign_they_disagree_on": 0, "other_shifts_within_0.1_eV_of_zero_in_one_or_more": 1, "their_mean_span": "0.21 eV, or 9% of the shifts' mean size"}, "clean_face's_top_atoms'_binding_energies_in_r²SCAN_eV": ["Co bonded to 9 Co, 0.0 Å deep: 778.28", "Co bonded to 12 Co, 1.9 Å deep: 778.47"], "structure": {"about": "In Å, with z along the outward normal. The atoms with lines are numbered, and the rest of the species and the slab's nearest atoms follow.", "cell_ang": [[9.853, 0.0, 0.0], [-4.927, 8.533, 0.0], [0.0, 0.0, 20.0]], "atoms": ["Mo1 0.00 0.00 0.00", "Cl2 -3.27 2.82 -0.13", "O3 1.39 -1.16 -0.35", "O4 0.52 1.66 0.16", "Cl5 -1.52 -0.76 1.50", "Co6 -3.27 4.26 -1.95", "Co7 0.41 -2.15 -1.92", "Co8 -0.91 -0.04 -2.08", "Co 0.45 2.10 -1.81", "Co 1.70 -0.05 -2.05", "Co -4.55 2.09 -1.95", "Co -2.07 0.70 -3.99", "Co -2.02 2.07 -1.97", "Co -0.80 -1.47 -3.96", "Co -3.29 -0.07 -2.04", "Co 0.42 0.70 -3.92", "Co -4.50 4.95 -3.91", "Co -2.05 4.94 -3.93", "Co -2.04 -2.17 -2.02", "Co -3.28 2.82 -3.90", "Co -2.00 6.35 -1.98", "Co 1.64 -1.47 -3.93", "Co -0.83 -4.28 -2.03", "Co -0.78 4.23 -2.04", "Co -2.03 -6.44 -2.06", "Co -3.27 -1.45 -3.95", "Co -0.81 2.79 -3.90", "Co -5.72 -0.03 -2.05", "Co -0.80 -5.72 -3.94", "Co -2.04 -3.59 -3.95", "Co -3.27 -4.31 -2.03"]}, "run_times": ["the ground state of a slab in VASP, in PBEsol and then RPBE and then r²SCAN (69 atoms): 6,671 s on 16 vCPUs (AMD EPYC).", "a core hole of a slab in VASP, in PBEsol and then RPBE and then r²SCAN, 8 runs (69 atoms): 3,680 to 7,931 s each on 16 vCPUs (AMD EPYC, Intel Xeon)."]}